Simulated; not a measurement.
{"reaction": "[Pd(H₂O)₄]²⁺ + SO₄²⁻ ⇌ [Pd(SO₄)(H₂O)₃] + H₂O", "what": "Binding of SO₄²⁻, to give Pd(II) with 1 × sulfate, at a net charge of 0", "ligand": {"name": "sulfate", "as_a_neutral_molecule": "H₂SO₄", "SMILES_without_its_movable_protons,_and_with_its_donors_numbered": "[O-:1]S([O-:2])(=[O:3])=[O:4]"}, "about": "An equilibrium in water at 25 °C and infinite dilution, of the sort that decides what wet etches, cleans and polishes dissolve and keep in solution. A complex here has one central atom, and is given in its lowest form found, with whatever number of bound waters that has. Ions and ligands are crossed to fill series, so many of these species would really precipitate, polymerise or react further, or form too slowly to be seen, and none of that is considered.", "series": ["Binding of SO₄²⁻, to give M(II) with 1 × sulfate, at a net charge of 0", "Binding of L, with a charge of −2, to give Pd(II) with 1 × L, at a net charge of 0", "Binding of SO₄²⁻, to give Pd(II) with n × sulfate, at a net charge of +2 − 2n"], "method": {"solvent": "There are two models of the water, both inside a continuum. The fuller one gives each solute 12 explicit outer waters, beyond any that are bound to its centre. The other has no outer waters. The continuum has no hydrogen bonds, and hydrates small or highly charged ions too weakly, so without outer waters a reaction that neutralises charge is often too favourable by many powers of ten.", "structures": "The learned potential OrbMol-v2, with a cheap continuum and corrections from DFT, searched the number of bound waters, the donors, the protons' places, the shape and the conformation. The lowest forms were then relaxed in B3LYP-D4 by PySCF, in C-PCM water with SMD's radii, with def2-SVP on H to F, def2-TZVP on heavier atoms (less the main groups' f functions), and diffuse functions on N, chalcogens and halogens. They were ranked by their free energy in ωB97M-V, the main method, less 8 kJ/mol for each bound water, which is our estimate of its gain from outer waters. The lowest was given outer waters, as were any close second and any likely form with one or two more bound waters, which may last only among outer ones. The lowest of those was then taken, by that method and the potential's vibrations, or by DFT's own where those were in doubt. It's used in every method. The model with no outer waters uses the form from which that cluster was begun, which needn't be its own lowest. Except under its clusters, a species is described below as it is with no outer waters.", "outer_waters": "The learned potential searched about 250 arrangements of the outer waters on that form, and B3LYP-D4 relaxed the whole of the likeliest cluster in which the solute keeps its protons and ligands. Its vibrations are from one-sided differences of DFT's forces, less the potential's estimate of their anharmonic error. A solute X has the chemical potential of X(H₂O)₁₂, less that of (H₂O)₁₂ at a twelfth of the liquid's concentration. One minimum so stands for the liquid's many arrangements. Bound waters may come off as it relaxes, which leaves more than 12 outer ones, and those further ones are subtracted at water's own chemical potential. The solute's conformation isn't searched again among the waters, so it may keep an inner hydrogen bond that they would really open. A free ligand, or an ion with only water's ligands, usually has the mean of two or three independent searches. Any CCSD(T) value with outer waters is ωB97M-V's, plus what CCSD(T) changes in the reaction without them, in which each proton is for this counted as H₃O⁺ less H₂O. There is none if a species has another form among the waters.", "free_energies": "All methods share the terms for nuclear motion: a rigid rotor with B3LYP-D4's unscaled harmonic vibrations, from differences of its forces, with Grimme's free-rotor entropy for modes under about 100 cm⁻¹. Small imaginary wavenumbers, which waters' nearly free turns often give, count as real. The terms include the spin's multiplicity and the symmetry number, which for a complex and its clusters is that of its donors on the nearest ideal polyhedron, halved if it's chiral and its ligand isn't. A linear complex has the whole molecule's, if that is larger. Other forms, conformers and orbital degeneracy aren't counted. Solutes are at 1 mol/L, and water is the pure liquid.", "energies": "Final energies are single points by PySCF, in the def2-TZVPD basis with density fitting, in SMD's continuum of water at 25 °C, with SMD18's radii for Br and I and at least 2 Å for each metal. Elements past Kr have def2's scalar-relativistic core potentials, and there is no other relativity, no spin–orbit coupling and no counterpoise correction. The second continuum is C-PCM, with 1.2 times the van der Waals radii (1.32 Å for H, and at least 2.4 Å for metals) and no surface tensions. The values in a vacuum are on the same structures. There most ions with two or more negative charges don't bind their last electrons, which only the basis holds in. CCSD(T) is a composite estimate of its basis limit in a vacuum, with ωB97M-V's solvation energy added: Hartree–Fock in quadruple zeta, MP2's correlation extrapolated from triple and quadruple zeta (both by PySCF), and Psi4's DLPNO-CCSD(T) less its local MP2 in triple zeta, with its normal cut-offs, but for a tight one on pairs and looser ones on triples. The bases are jun-cc-pV(n+d)Z for H, B to F and Al to Cl, cc-pwCVnZ for the d block, and aug-cc-pwCVnZ less its highest diffuse shell for the heavier p block, with core potentials from Cu on. The d block's outer cores and the heavier p block's d shells are correlated, and other cores are frozen. On 14 small reactions of ours, the local approximation was 0.014 eV (0.6% of their mean size) from canonical CCSD(T) on average, and at most 0.04 eV (3%), and bound every complex a little too weakly.", "water": "With outer waters, a water molecule's chemical potential is the step from (H₂O)₁₂ to (H₂O)₁₃, by the means of about 16 searches of each. Without them, it's that of one molecule in the continuum, at 55.34 mol/L.", "properties": "Charges, spins and Wiberg's bond orders are of ωB97M-V's orbitals in SMD, in intrinsic atomic orbitals that are built on the free atoms' Hartree–Fock orbitals. The frontier levels are that calculation's too, where the lowest empty one is often a diffuse state, and the dipole is about the centre of mass.", "tests": "Of 464 species that were searched again with twice the starts, 13 came out over 14 kJ/mol lower with outer waters, which is 2.5 powers of ten in a constant, and 13 as much higher. The largest fall was 25 kJ/mol. Of 925 searches of outer waters on ions that had several, 1 ended over 25 kJ/mol above their middle one, or the lower of two. Such a stray is left out, but wouldn't be noticed in a complex with a ligand, which nearly always has only one. In 189 reactions with no outer waters, ωB97M-V/def2-QZVPPD was 2.9 kJ/mol from the main method on average (4.2% of their free energies' mean size). In 189 reactions with no outer waters, ωB97M-V by Psi4 was 0.9 kJ/mol from the main method on average (1.3% of their free energies' mean size).", "runs": "The runs below include those on rival forms, whose warnings needn't apply to the forms that are used."}, "doubts": ["Some of these results are doubtful; see the notes after them."], "results": [{"model": "with 12 outer waters", "equation": "[Pd(H₂O)₄]²⁺ + SO₄²⁻ ⇌ [Pd(SO₄)(H₂O)₃] + H₂O", "known_error": "Against 553 binding constants that were measured, or follow from measured constants, ωB97M-V's values with 12 outer waters were 2.5 powers of ten off on average (50% of their mean size), with a mean error of +1.8. The other methods' average misses were: PBE0-D3(BJ) 3.3, r²SCAN-D4 2.9, CCSD(T) 2.5 (on 131). Between like-charged cases that differ only in the ion or the ligand, the 2741 changes were off by 67% of their measured mean size, and 92% of the 1754 of a power of ten or more had the right sign. Within one oxidation state, the 2708 changes were off by 67% of their measured mean size, and 92% of the 1736 of a power of ten or more had the right sign. The check of ωB97M-V, whose marks were 2 powers of ten, 50% and 85%, was missed. For the 270 with a ligand that we class, like this one, as binding by one donor, the mean error was +0.3, with a standard deviation of 1.9. For the 77 with this case's charges, the mean error was +2.1, with a standard deviation of 2.1. For the 11 with this ion, the mean error was +0.3, with a standard deviation of 1.9. For the 24 with this ligand, the mean error was +0.9, with a standard deviation of 1.7.", "scatter": "Independent searches of one solute's outer waters scatter by about 6 kJ/mol, which here is a standard deviation of about 1.3 in the value.", "log₁₀ K of binding": {"ωB97M-V": 7.4, "PBE0-D3(BJ)": 9.2, "r²SCAN-D4": 8.9, "CCSD(T)": 9.8}, "agreement": "The 4 methods agree in sign, and span 2.4, or 32% of ωB97M-V's value. They share the structures and the model of the water, whose errors aren't in that spread."}, {"model": "with no outer waters", "equation": "[Pd(H₂O)₄]²⁺ + SO₄²⁻ ⇌ [Pd(SO₄)(H₂O)₃] + H₂O", "known_error": "Against 553 binding constants that were measured, or follow from measured constants, ωB97M-V's values with no outer waters were 9.3 powers of ten off on average (185% of their mean size), with a mean error of +9.3. The other methods' average misses were: PBE0-D3(BJ) 10.0, r²SCAN-D4 10.1, LC-ωPBE-D3(BJ) 10.4, CCSD(T) 9.1 (on 188). Between like-charged cases that differ only in the ion or the ligand, the 2741 changes were off by 121% of their measured mean size, and 93% of the 1754 of a power of ten or more had the right sign. Within one oxidation state, the 2708 changes were off by 120% of their measured mean size, and 93% of the 1736 of a power of ten or more had the right sign. The check of ωB97M-V, whose marks were 2 powers of ten, 50% and 85%, was missed. For the 270 with a ligand that we class, like this one, as binding by one donor, the mean error was +6.9, with a standard deviation of 5.1. For the 77 with this case's charges, the mean error was +10.2, with a standard deviation of 3.4. For the 11 with this ion, the mean error was +6.0, with a standard deviation of 3.2. For the 24 with this ligand, the mean error was +8.6, with a standard deviation of 3.5.", "log₁₀ K of binding": {"ωB97M-V": 15.4, "PBE0-D3(BJ)": 17.0, "r²SCAN-D4": 18.6, "LC-ωPBE-D3(BJ)": 15.6, "CCSD(T)": 17.7}, "agreement": "The 5 methods agree in sign, and span 3.2, or 21% of ωB97M-V's value. They share the structures and the model of the water, whose errors aren't in that spread.", "in_another_continuum": {"ωB97M-V in C-PCM": 24.3}}], "free_energy's_parts_kJ_per_mol": {"ωB97M-V energy in a vacuum": -1726.4, "ωB97M-V SMD solvation": 1631.7, "B3LYP-D4 nuclear motion, with spin and symmetry": 6.9, "total with no outer waters": -87.9, "ωB97M-V change to the model with outer waters": 45.6, "total with 12 outer waters": -42.3}, "species": [{"species": "[Pd(H₂O)₄]²⁺", "spin": "singlet", "spins_tried": ["singlet"], "coordination_number": 4, "shape": "square planar", "bonds_to_the_centre": [{"donor": "H₂O", "B3LYP-D4_lengths_Å": [2.037, 2.037, 2.039, 2.039], "ωB97M-V_bond_orders": [0.34, 0.34, 0.33, 0.33]}], "ωB97M-V_charges_e": {"Pd": 1.11, "H₂O, on average": 0.22}, "most_positive_proton": {"on": "O", "ωB97M-V_charge_e": 0.457, "B3LYP-D4_bond_length_Å": 0.976}, "ωB97M-V_levels_eV": {"highest filled": -11.048, "lowest empty": -1.159}, "ωB97M-V_dipole_D": 3.67, "ωB97M-V_SMD_solvation_energy_kJ_per_mol": -980.7, "CCSD_T1_diagnostic": 0.0158, "B3LYP-D4_zero_point_energy_kJ_per_mol": 270.7, "B3LYP-D4_symmetric_stretch_of_the_bonds_to_the_centre_cm⁻¹": 446, "symmetry_number": 8, "searched": {"relaxations by the learned potential": 264, "constitutions ranked by DFT": 4, "forms that DFT began to relax": 5}, "its_clusters_with_outer_waters": [{"hydrogen_bonds_given_to_the_outer_waters": 8, "hydrogen_bonds_taken_from_them": 2, "ωB97M-V_charge_on_them_e": 0.71, "B3LYP-D4_bonds_to_the_centre_Å": {"H₂O": [2.032, 2.036, 2.036, 2.044]}, "ωB97M-V_chemical_potential_less_that_with_no_outer_waters_kJ_per_mol": -66.3}, {"hydrogen_bonds_given_to_the_outer_waters": 8, "hydrogen_bonds_taken_from_them": 2, "ωB97M-V_charge_on_them_e": 0.65, "B3LYP-D4_bonds_to_the_centre_Å": {"H₂O": [2.03, 2.038, 2.04, 2.048]}, "ωB97M-V_chemical_potential_less_that_with_no_outer_waters_kJ_per_mol": -47.0}, {"hydrogen_bonds_given_to_the_outer_waters": 8, "hydrogen_bonds_taken_from_them": 2, "ωB97M-V_charge_on_them_e": 0.74, "B3LYP-D4_bonds_to_the_centre_Å": {"H₂O": [2.034, 2.034, 2.035, 2.043]}, "ωB97M-V_chemical_potential_less_that_with_no_outer_waters_kJ_per_mol": -60.4}]}, {"species": "SO₄²⁻", "spin": "singlet", "ωB97M-V_most_negative_donor's_charge_e": -1.14, "ωB97M-V_levels_eV": {"highest filled": -9.054, "lowest empty": 1.174}, "ωB97M-V_dipole_D": 0.01, "ωB97M-V_SMD_solvation_energy_kJ_per_mol": -984.4, "CCSD_T1_diagnostic": 0.0166, "B3LYP-D4_zero_point_energy_kJ_per_mol": 39.5, "symmetry_number": 12, "searched": {"relaxations by the learned potential": 176, "constitutions ranked by DFT": 1, "forms that DFT began to relax": 1}, "its_clusters_with_outer_waters": [{"hydrogen_bonds_given_to_the_outer_waters": 0, "hydrogen_bonds_taken_from_them": 10, "ωB97M-V_charge_on_them_e": -0.57, "ωB97M-V_chemical_potential_less_that_with_no_outer_waters_kJ_per_mol": -30.4}, {"hydrogen_bonds_given_to_the_outer_waters": 0, "hydrogen_bonds_taken_from_them": 9, "ωB97M-V_charge_on_them_e": -0.55, "ωB97M-V_chemical_potential_less_that_with_no_outer_waters_kJ_per_mol": -24.2}, {"hydrogen_bonds_given_to_the_outer_waters": 0, "hydrogen_bonds_taken_from_them": 10, "ωB97M-V_charge_on_them_e": -0.57, "ωB97M-V_chemical_potential_less_that_with_no_outer_waters_kJ_per_mol": -30.1}]}, {"species": "[Pd(SO₄)(H₂O)₃]", "spin": "singlet", "spins_tried": ["singlet"], "coordination_number": 4, "shape": "square planar", "opposite_each_other": ["H₂O and H₂O", "H₂O and sulfuryl O of SO₄"], "bonds_to_the_centre": [{"donor": "sulfuryl O of SO₄", "B3LYP-D4_lengths_Å": [1.993], "ωB97M-V_bond_orders": [0.44]}, {"donor": "H₂O", "B3LYP-D4_lengths_Å": [2.039, 2.06, 2.073], "ωB97M-V_bond_orders": [0.34, 0.3, 0.28]}], "ωB97M-V_charges_e": {"Pd": 1.04, "SO₄": -1.55, "H₂O, on average": 0.17}, "most_positive_proton": {"on": "O", "ωB97M-V_charge_e": 0.451, "B3LYP-D4_bond_length_Å": 0.975}, "ωB97M-V_levels_eV": {"highest filled": -10.039, "lowest empty": -0.621}, "ωB97M-V_dipole_D": 24.45, "ωB97M-V_SMD_solvation_energy_kJ_per_mol": -302.6, "CCSD_T1_diagnostic": 0.0208, "B3LYP-D4_zero_point_energy_kJ_per_mol": 246.5, "symmetry_number": 2, "searched": {"relaxations by the learned potential": 660, "constitutions ranked by DFT": 25, "forms that DFT began to relax": 9}, "other_forms": [{"form": "[Pd(SO₄)(H₂O)₂]", "spin": "singlet", "shape": "square planar", "donors": {"sulfuryl O of SO₄": 2, "H₂O": 2}, "free_energy_above_it_with_no_outer_waters_kJ_per_mol": {"ωB97M-V": -2.5, "PBE0-D3(BJ)": -1.5, "r²SCAN-D4": -0.9, "LC-ωPBE-D3(BJ)": -1.4}}], "B3LYP-D4_harmonic_wavenumbers_cm⁻¹": "40i 38 62 112 124 149 172 178 208 277 280 403 418 426 438 468 488 564 596 623 624 644 752 771 792 846 979 1049 1122 1175 1586 1588 1591 2926 3702 3706 3746 3775 3775", "B3LYP-D4_atoms_Å": "Pd 0.000 0.000 0.000; O -1.262 -1.518 0.277; S -0.973 -2.602 1.361; O -2.059 -3.567 1.227; O -0.926 -1.948 2.669; O 0.344 -3.203 1.013; O 1.562 -1.293 -0.217; O -1.626 1.257 0.143; O 1.203 1.643 -0.389; H 1.666 1.960 0.407; H 2.364 -0.974 0.234; H -1.420 2.103 0.581; H 1.268 -2.137 0.260; H 1.903 1.450 -1.039; H -2.345 0.854 0.662", "forms_compared_with_outer_waters": {"about": "Each is from its own search, and as DFT left it. Their free energies are by ωB97M-V and the learned potential's vibrations, and are unsure by about 10 kJ/mol. ", "forms": [{"form": "[Pd(SO₄)(H₂O)₃]", "spin": "singlet", "shape": "square planar", "donors": {"sulfuryl O of SO₄": 1, "H₂O": 3}, "free_energy_kJ_per_mol": 0}, {"form": "[Pd(SO₄)(H₂O)₂]", "spin": "singlet", "shape": "square planar", "donors": {"sulfuryl O of SO₄": 2, "H₂O": 2}, "free_energy_kJ_per_mol": 37}]}, "its_clusters_with_outer_waters": [{"hydrogen_bonds_given_to_the_outer_waters": 5, "hydrogen_bonds_taken_from_them": 6, "ωB97M-V_charge_on_them_e": 0.21, "B3LYP-D4_bonds_to_the_centre_Å": {"sulfuryl O of SO₄": [2.028], "H₂O": [2.038, 2.041, 2.047]}, "ωB97M-V_chemical_potential_less_that_with_no_outer_waters_kJ_per_mol": -49.6}], "the_first_cluster's_B3LYP-D4_atoms_Å": "Pd 0.000 0.000 0.000; O -0.949 -1.445 1.061; S -0.609 -1.599 2.547; O -1.465 -2.687 3.042; O -0.893 -0.327 3.236; O 0.824 -1.948 2.658; O 1.785 -0.938 0.318; O -1.830 0.831 -0.335; O 0.931 1.490 -1.051; H 1.357 2.086 -0.362; H 2.494 -0.278 0.607; H -1.763 1.697 -0.825; H 1.638 -1.499 1.118; H 1.676 1.129 -1.636; H -2.294 1.002 0.546; O 2.676 -0.128 3.736; H 2.169 0.627 4.072; H 1.992 -0.761 3.422; O 4.968 -0.021 -0.975; H 5.745 0.539 -1.118; H 4.615 0.244 -0.095; O -5.221 -0.188 2.262; H -4.898 -1.106 2.447; H -5.751 0.056 3.037; O 0.346 2.264 3.001; H 0.017 1.342 3.010; H -0.465 2.818 2.920; O -4.233 -2.689 2.742; H -4.400 -3.298 2.006; H -3.255 -2.669 2.834; O -1.298 2.983 -1.831; H -1.317 3.852 -1.400; H -0.369 2.679 -1.752; O 2.815 0.510 -2.561; H 3.082 1.104 -3.278; H 3.639 0.343 -2.033; O 3.583 0.713 1.287; H 3.388 0.440 2.218; H 3.140 1.587 1.177; O -2.027 3.674 2.688; H -2.487 2.840 2.426; H -2.019 4.219 1.887; O -2.900 1.174 2.030; H -2.259 0.637 2.549; H -3.778 0.722 2.136; O -1.520 -5.104 1.585; H -1.484 -4.284 2.120; H -1.516 -5.819 2.238; O 1.941 2.866 0.952; H 2.108 3.820 0.938; H 1.330 2.684 1.724"}], "notes_on_the_results": {"doubts": ["[Pd(H₂O)₄]²⁺: In a cluster with outer waters: It has an imaginary wavenumber of 133i cm⁻¹, which was counted as real, so it may not be a minimum."]}, "run_times": ["a search by a learned potential (OrbMol-v2, with a cheap continuum), with single points by B3LYP-D4 in C-PCM water in PySCF, 3 runs (3 to 13 atoms): 18 to 76 s each on 8 vCPUs (AMD EPYC).", "relaxation of the likeliest forms by B3LYP-D4 in C-PCM water, in PySCF, 3 runs (3 to 13 atoms): 17 to 424 s each on 4 vCPUs (AMD EPYC).", "a search by a learned potential (OrbMol-v2, with a cheap continuum), with single points and forces by B3LYP-D4 in C-PCM water in PySCF (13 atoms): 104 s on 8 vCPUs (AMD EPYC).", "vibrations by B3LYP-D4 in C-PCM water, in PySCF, 3 runs (3 to 13 atoms): 5 to 297 s each on 4 vCPUs (AMD EPYC).", "def2-TZVPD single points in PySCF, in four functionals in SMD water, and in ωB97M-V also in C-PCM and a vacuum, 9 runs (3 to 15 atoms): 11 to 602 s each on 4 vCPUs (AMD EPYC).", "a search of outer waters by a learned potential (OrbMol-v2, with a cheap continuum), 8 runs (41 to 51 atoms): 503 to 1,153 s each on 32 vCPUs (AMD EPYC, Intel Xeon).", "relaxation with outer waters by B3LYP-D4 in C-PCM water, in PySCF, 8 runs (41 to 51 atoms): 494 to 1,097 s each on 16 vCPUs (AMD EPYC, Intel Xeon).", "vibrations with outer waters by B3LYP-D4 in C-PCM water, in PySCF, 11 runs (41 to 51 atoms): 1,059 to 2,108 s each on 32 vCPUs (AMD EPYC, Intel Xeon).", "def2-TZVPD single points in PySCF, in three functionals in SMD water, 8 runs (41 to 51 atoms): 486 to 1,467 s each on 16 vCPUs (AMD EPYC, Intel Xeon).", "a search by a learned potential (OrbMol-v2, with a cheap continuum), with single points by B3LYP-D4 in C-PCM water in PySCF (18 atoms): 79 s on 16 vCPUs (Intel Xeon).", "relaxation of the likeliest forms by B3LYP-D4 in C-PCM water, in PySCF (15 atoms): 876 s on 8 vCPUs (AMD EPYC).", "a search by a learned potential (OrbMol-v2, with a cheap continuum), with single points and forces by B3LYP-D4 in C-PCM water in PySCF, 2 runs (15 atoms): 151 to 156 s each on 16 vCPUs (AMD EPYC).", "vibrations by B3LYP-D4 in C-PCM water, in PySCF, 2 runs (12 to 15 atoms): 133 to 204 s each on 16 vCPUs (AMD EPYC)."]}